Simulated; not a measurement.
{"formula": "Rb2LiGdF6", "space_group": "Fm-3m", "property": "electric field gradients and quadrupole couplings", "method": {"name": "r²SCAN", "program": "dft", "known_error": "In our tests on 74 crystals, none a known magnet or with a U, 83 quadrupole couplings lay typically 10% from the measured ones, but small ones can be far off, and in four salts with nearly degenerate d orbitals Fe's Mössbauer splittings were mostly 1.6 to 3 times too large."}, "notes": ["The gradients are for atoms at rest. Vzz is the tensor's principal value of largest size.", "Spin–orbit coupling is left out, which can move the gradients at and beside Gd. In our tests it moved some heavy elements' by next to nothing, and Bi's in Bi₂Se₃ by over half.", "The gradients are those of the magnetic state, whose order, uneven filling of the orbitals or slight distortion can give a site a gradient or an asymmetry that the structure's symmetry forbids. Where it makes a site's atoms differ, the largest is given.", "The remaining notes are on the crystal's structure and ground state.", "The gap of a halide in r²SCAN is typically 25 to 35% too narrow, by our tests.", "r²SCAN can choose the wrong magnetic order, or give one to a crystal that really has none."], "caution": "The crystal's structure or ground state is in some doubt; see the notes after the results.", "structure": {"cell": {"a": 8.593}, "sites": [["Rb", "8c", 0.25, 0.25, 0.25], ["Li", "4a", 0, 0, 0], ["Gd", "4b", 0.5, 0.5, 0.5], ["F", "24e", 0.243, 0, 0]], "relaxed_in": "r²SCAN", "starting_structure": "a guess, made by putting other elements into another crystal's structure, and relaxing or resizing it with learned potentials"}, "values": {"sites": {"Rb": {"Vzz_1e21_V_per_m2": 0.0}, "Li": {"Vzz_1e21_V_per_m2": 0.0}, "Gd": {"Vzz_1e21_V_per_m2": 0.0}, "F": {"Vzz_1e21_V_per_m2": 1.06, "asymmetry": 0.0, "Vzz_axis": "along ⟨100⟩ (along its bonds to Gd and Li)"}}}, "ground_state": {"method": "r²SCAN", "program": "dft", "energy_above_hull_meV_per_atom": 47, "magnetic_order": "ferromagnetic", "kind_of_order_is_decided_in_this_method": false}, "notes_on_the_results": {"notes": ["Among the atoms of F, Vzz lies along 3 different directions.", "By Löwdin's projections, F's p orbital along the axis of Vzz holds 1.88 electrons, and the two across it 1.91 each on average. These counts move charge from anions to cations, so they compare only between sites with like neighbours, and to about 0.03 electron. In our tests an imbalance of under 0.2 electron followed the gradient poorly.", "The remaining notes are on the crystal's structure and ground state.", "The magnetic order is undecided, since the lowest states are too close to rank with confidence."]}, "run_times": {"this_property": ["r²SCAN single point with electric field gradients (10 atoms, 6×6×6 k-mesh, spin-polarised): 23 s on 4 vCPUs (Intel Xeon).", "r²SCAN single point (10 atoms, 6×6×6 k-mesh, spin-polarised): 26 s on 4 vCPUs (Intel Xeon).", "Together these used 3.3 vCPU-minutes."]}}